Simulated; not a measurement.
{"formula": "Te", "space_group": "P3_121", "property": "a dopant's or impurity's charge states, levels and formation energy", "of": {"defect": "interstitial Ni"}, "series": ["Guests between the atoms in Te (P3_121)", "Ni between the atoms in different crystals"], "results": {"r²SCAN+rVV10": {"method": {"name": "r²SCAN+rVV10 supercell at one k-point, searched from several starting structures in PBEsol, corrected for its size, and set against HSE06's band edges, with the energies of the states that are stable or nearly so from a larger supercell of 117 atoms at four k-points", "program": "VASP 6.6.1 for the supercells and the alignment of the band edges, and our DFT code for the host's permittivities, gap in HSE06 and competing phases, with our own scripts for the search, the relaxations and the size correction", "known_error": "As it's run here, against 10 measured levels of interstitials (all in Si or Ge), this method was 0.08 eV off on average, or 7% of the gap (18% at worst), where guessing mid-gap is 27% off. Any that it didn't find in the gap (2) count as at its edge. That passed our mark. For impurities of all sorts it missed our pass mark in Ge, since it lacked over a fifth of the levels and it often mistook the change from one guest to another: 29 levels were 24% of the gap off on average, and mostly too high. The tests of the method as it's run here weren't blind: the calculation, and our rules for which values count, were refined after results on those cases had been seen, though nothing was fitted to them. Formation energies were checked only for 8 interstitial 3d metals in Si, and were 0.43 eV (16%) from measured ones on average, and mostly too low.", "formation_energies": "They are VASP's, all raised by 0.03 eV, which is our DFT code's difference from it on single points at a charge of 0, each with its own elements. That is because VASP's PAW files here are lighter."}, "values": {"host_band_gap_in_HSE06_eV": 0.61, "stable_charges": [1, 0], "further_charges_may_be_stable": true, "transition_levels": [{"charges": "+1/0", "above_valence_band_eV": 0.14, "below_conduction_band_eV": 0.47}], "formation_energy_with_fermi_level_at_valence_band_top_eV": {"+2": 1.34, "+1": 1.18, "0": 1.32}, "formation_energy_with_fermi_level_in_mid_gap_eV": 1.32, "growth_for_these_energies": {"favours_the_defect": "most", "chemical_potentials_from_elements_at_0_K_eV": {"Ni": -0.73}, "in_equilibrium_with": ["solid NiTe₂ from the Materials Project"]}, "unpaired_electrons": {"+1": 1, "0": 0}}, "bader_charges": {"method": "Bader's partition of r²SCAN+rVV10's density in our DFT code, on VASP's structures and spins, in units of e. They are usually much smaller than formal charges.", "by_the_cell's_charge": {"+1": {"guest": 0.15, "nearest_neighbours": [{"element": "Te", "count": 6, "mean_charge": 0.01, "in_the_perfect_crystal": 0.0}]}, "0": {"guest": 0.06, "nearest_neighbours": [{"element": "Te", "count": 6, "mean_charge": 0.0, "in_the_perfect_crystal": 0.0}]}}}, "second_code": {"method": "Our DFT code repeated the stable states in r²SCAN+rVV10 as single points on VASP's structures and spins, with its own PAW files and its own energies of the elements. It then searched each for a lower electronic state, with the spin free and the atoms held. The structures, the band edges, any change in a larger supercell and any hydrogen-like estimate are taken from the first calculation, so those aren't checked.", "levels_above_valence_band": {"(+1/0)": {"VASP_eV": 0.14, "dft_eV": 0.16, "difference_as_percent_of_the_gap": 3.1}}, "formation_energy_from_the_elements_in_mid_gap": {"VASP_eV": 0.56, "dft_eV": 0.59, "difference_as_percent": 5.0}, "search_by_charge": {"+1": "It found no state more than 0.05 eV lower.", "0": "It found no state more than 0.05 eV lower."}}}, "HSE06": {"method": {"name": "HSE06 supercell at one k-point, with the atoms relaxed from where r²SCAN+rVV10 left them after a search in PBEsol, and corrected for its size, with r²SCAN+rVV10's changes of energy in a larger supercell of 117 atoms at four k-points", "program": "Our DFT code, after the semilocal runs in VASP 6.6.1, with our own scripts for the search, the relaxations and the size correction", "known_error": "As it's run here, against 9 measured levels of interstitials (all in Si or Ge), this method was 0.13 eV off on average, or 12% of the gap (28% at worst), where guessing mid-gap is 26% off. Any that it didn't find in the gap (2) count as at its edge. That missed our pass mark, since it lacked over a fifth of the levels. It gave no value for 1 more. For impurities of all sorts it missed our pass mark in Ge, since it lacked over a fifth of the levels and it often mistook the change from one guest to another: 30 levels were 24% of the gap off on average, and mostly too high. The tests of the method as it's run here weren't blind: the calculation, and our rules for which values count, were refined after results on those cases had been seen, though nothing was fitted to them."}, "values": {"host_band_gap_eV": 0.61, "stable_charges": [1, 0], "further_charges_may_be_stable": true, "transition_levels": [{"charges": "+1/0", "above_valence_band_eV": 0.51, "below_conduction_band_eV": 0.11}]}}, "DD-RSH-CAM": {"method": {"name": "DD-RSH-CAM supercell at one k-point, with the atoms relaxed from where r²SCAN+rVV10 left them after a search in PBEsol, and also from where the other hybrid did, and corrected for its size, with r²SCAN+rVV10's changes of energy in a larger supercell of 117 atoms at four k-points", "program": "Our DFT code, after the semilocal runs in VASP 6.6.1, with our own scripts for the search, the relaxations and the size correction", "known_error": "As it's run here, against 9 measured levels of interstitials (all in Si or Ge), this method was 0.23 eV off on average, or 20% of the gap (54% at worst), and mostly too high, where guessing mid-gap is 26% off. Any that it didn't find in the gap (2) count as at its edge. That missed our pass mark, since it lacked over a fifth of the levels. It gave no value for 1 more. For impurities of all sorts it missed our pass mark in Ge, since it lacked over a fifth of the levels and it often mistook the change from one guest to another: 30 levels were 23% of the gap off on average, and mostly too high. The tests of the method as it's run here weren't blind: the calculation, and our rules for which values count, were refined after results on those cases had been seen, though nothing was fitted to them."}, "values": {"host_band_gap_eV": 0.41, "stable_charges": null, "transition_levels": [{"charges": "+2/+1", "above_valence_band_eV": null, "below_conduction_band_eV": null}, {"charges": "+1/0", "above_valence_band_eV": null, "below_conduction_band_eV": null}]}}}, "agreement": "The functionals r²SCAN+rVV10 and HSE06 agree that this defect can turn positive (a donor level), and that it is stable at a charge of +1 and 0. A level counts here however deep it is, and needn't dope the crystal. Further charges may be stable in each. The defect has no settled list of charges in DD-RSH-CAM. The one level that can be compared is (+1/0): r²SCAN+rVV10 and HSE06 put it 23% and 84% of the way up their gaps, and differ by 61% of the gap. Levels that aren't settled in DD-RSH-CAM are left out of this comparison, and may differ more. These results aren't independent: the hybrids start from r²SCAN+rVV10's structures and spins, or from each other's, and try no other charge, and r²SCAN+rVV10 takes HSE06's band edges.", "formation_energy_from_the_elements_in_mid_gap": {"about": "The guest comes from its element at 0 K, and any atom that it replaces returns to its own, so no compound limits their chemical potentials. The Fermi level is in the middle of HSE06's gap, and each method has its own lowest charge there. The elements have r²SCAN's structures and magnetic orders in each method, but for weak moments and moves worth under 0.05 eV, and any change that r²SCAN found in a larger supercell is added in each. Unless it's noted otherwise, the r²SCAN and rev-vdW-DF2 values are VASP's, shifted by our DFT code's difference from it on single points in r²SCAN. The HSE06 value comes from the same code and supercells as its levels, with no dispersion forces. The rev-vdW-DF2 value comes from single points in VASP on r²SCAN's structures and spins, at each charge within 0.5 eV of the lowest in r²SCAN. HSE06's and rev-vdW-DF2's formation energies haven't been checked against measurements. The charge in mid-gap is 0 in r²SCAN+rVV10, +1 in HSE06, 0 in rev-vdW-DF2. HSE06's value rests on elemental Ni, and a hybrid is poorly suited to a magnetic metal.", "r²SCAN+rVV10": {"program": "VASP, shifted towards our DFT code", "charge": 0, "energy_eV": 0.59}, "HSE06": {"program": "our DFT code", "charge": 1, "energy_eV": 0.29, "by_charge_with_fermi_level_at_valence_band_top_eV": {"+1": -0.01, "0": 0.49}}, "rev-vdW-DF2": {"program": "VASP, shifted towards our DFT code", "charge": 0, "energy_eV": 0.49}, "agreement": {"on_the_sign": "they agree", "spread_eV": 0.3, "spread_as_percent_of_the_mean_size": 66}}, "explaining_quantities": {"about": "These are for the first supercell, and the charges that came out stable, except those whose energy is only an estimate. Each functional relaxes from the last one's structure, and stops once it's predicted to gain under 8 meV more (16 in r²SCAN, after its first step), so distances may be a few hundredths of an Å off its own minimum, or still the last one's. One k-point can split bonds that should be equal, by as much as 6% for a soft centre in a narrow gap, and so a splitting of that size doesn't show a real distortion. A guest's move off its site may be false too. Orbitals are Kohn–Sham ones at the supercell's one k-point, which misses the band edges, and count from that functional's own valence-band top with no correction for the cell's charge, so they aren't transition levels. The nearest atoms needn't all be bonded.", "host_band_edges_on_r²SCAN+rVV10's_structure_with_the_mean_potentials_aligned": {"r²SCAN+rVV10": {"valence_band_top_eV": 0.0, "conduction_band_bottom_eV": 0.29}, "HSE06": {"valence_band_top_eV": -0.22, "conduction_band_bottom_eV": 0.39}}, "host_static_permittivity_in_r²SCAN_principal_values": [36.9, 36.9, 52.2], "r²SCAN+rVV10": {"moments_and_shares": "within VASP's atomic spheres", "by_charge": {"+1": {"nearest_atoms_Å": {"Te": [2.53, 2.55, 2.63, 2.64, 2.69, 2.7]}, "largest_move_of_a_host_atom_Å": 0.26, "the_cell's_moment_μB": 1, "moment_on_the_guest_μB": 0.46, "highest_filled_orbital": {"eV": -0.27, "percent_on_the_guest": 22}, "lowest_empty_orbital": {"eV": -0.04, "percent_on_the_guest": 40}}, "0": {"no_atom_moved_in_this_functional": true, "nearest_atoms_Å": {"Te": [2.52, 2.55, 2.57, 2.59, 2.71, 2.74]}, "largest_move_of_a_host_atom_Å": 0.27, "the_cell's_moment_μB": 0, "highest_filled_orbital": {"eV": -0.15, "percent_on_the_guest": 32}, "lowest_empty_orbital": {"eV": 0.64, "percent_on_the_guest": 2}}}}, "HSE06": {"moments_and_shares": "Hirshfeld's and Voronoi's, in our DFT code", "by_charge": {"+1": {"nearest_atoms_Å": {"Te": [2.61, 2.63, 2.72, 2.72, 2.75, 2.8]}, "largest_move_of_a_host_atom_Å": 0.26, "the_cell's_moment_μB": 1, "moment_on_the_guest_μB": 0.88, "highest_filled_orbital": {"eV": -0.34, "percent_on_the_guest": 3}, "lowest_empty_orbital": {"eV": 1.0, "percent_on_the_guest": 10}}, "0": {"nearest_atoms_Å": {"Te": [2.52, 2.53, 2.55, 2.58, 2.71, 2.75]}, "largest_move_of_a_host_atom_Å": 0.26, "the_cell's_moment_μB": 0, "highest_filled_orbital": {"eV": -0.17, "percent_on_the_guest": 15}, "lowest_empty_orbital": {"eV": 1.12, "percent_on_the_guest": 2}}}}, "DD-RSH-CAM": {"moments_and_shares": "Hirshfeld's and Voronoi's, in our DFT code", "by_charge": {"+2": {"is_settled": false, "nearest_atoms_Å": {"Te": [2.7, 2.73, 2.79, 2.8, 2.81, 3.2]}, "largest_move_of_a_host_atom_Å": 0.41, "the_cell's_moment_μB": 2, "moment_on_the_guest_μB": 1.79, "highest_filled_orbital": {"eV": -0.34, "percent_on_the_guest": 0}, "lowest_empty_orbital": {"eV": 0.74, "percent_on_the_guest": 4}}}}}, "structure": {"host": {"relaxed_in": "r²SCAN+rVV10", "relaxed_by": "our DFT code", "cell": {"a": 4.472, "c": 5.946}, "sites": [["Te", "3a", 0.2642, 0, "1/3"]], "starting_structure": "a measured one from the Crystallography Open Database"}, "defect_in_r²SCAN+rVV10": {"supercell_vectors_Å": [[-13.417, 0.0, 0.0], [-6.708, -11.619, 0.0], [-6.708, 3.873, 11.891]], "the_16_nearest_atoms_from_the_guest_by_charge_Å": {"+1": [["Te", 0.03, -2.47, -0.54], ["Te", -1.96, -0.39, 1.59], ["Te", -1.97, 1.67, -0.51], ["Te", -0.33, 0.55, -2.56], ["Te", 2.12, -0.54, 1.57], ["Te", 2.17, 1.55, -0.43], ["Te", -0.28, 0.69, 3.68], ["Te", 0.06, 3.49, 1.6], ["Te", 1.93, -3.32, -2.48], ["Te", 4.02, 0.57, -2.41], ["Te", 0.02, -4.46, 1.64], ["Te", -2.68, -3.28, -2.42], ["Te", -4.37, -2.22, -0.42], ["Te", 2.29, -0.5, -4.42], ["Te", -2.24, -0.51, -4.48], ["Te", 4.51, -2.24, -0.44]], "0": [["Te", -2.18, -1.15, 0.5], ["Te", 0.6, -1.86, -1.63], ["Te", 0.64, 0.04, 2.49], ["Te", 2.4, -0.89, 0.43], ["Te", 0.25, 2.67, 0.4], ["Te", -1.53, 1.61, -1.6], ["Te", 0.69, 0.16, -3.71], ["Te", 2.95, 1.8, -1.6], ["Te", -3.9, 0.01, 2.43], ["Te", -1.54, 3.8, 2.34], ["Te", -3.89, -2.19, -1.62], ["Te", -1.55, -3.92, 2.35], ["Te", 0.2, -4.9, 0.37], ["Te", 0.63, -2.19, 4.43], ["Te", -1.63, 1.74, 4.4], ["Te", -4.22, 2.79, 0.38]]}}}, "notes": {"on all the methods": ["Charges from +4 to 0 were calculated, in a supercell of 54 atoms whose images lie 13.4 Å apart. There, at one mean-value k-point, away from Γ, VASP relaxed 45 defect structures with PBEsol, and then, with r²SCAN+rVV10, the best at each charge that the defect held. A relaxation stops, often at its first step in the second functional, once it is predicted to gain under 4 meV more in the first or 8 meV in the second (16 after its first step), and that gain is counted. One that runs out of steps may have up to 50 meV left. The size correction (after Kumagai and Oba) uses a static permittivity of 37 to 52 by axis. Across a direct gap of only 0.37 eV that permittivity may be too large, and so the correction too small. It may also be unconverged. Of the structures in PBEsol, 24 began from random places, at charges of +1 and 0. Where PBEsol left other forms near the best there, the lowest few were relaxed in r²SCAN+rVV10 too. That stage, with its finds carried to nearby charges, lowered the first supercell's own state by 0.12 eV at +2, 0.06 eV at +1 and 0.08 eV at 0. Afterwards the best structure was relaxed again in r²SCAN+rVV10 with another net moment: 2 μB at +2. Such starting structures were picked by the spins that a hybrid or a second code had found in a first pass, by close d orbitals, or by the next charge's new spin. That gave a lower state, in the first supercell by 0.23 eV at +2 (from 0 to 2 μB).", "Only its likeliest places and some random ones were calculated, so a lower one may have been missed.", "A guest that takes a host atom's site, and leaves that atom between the others, can count as this defect too, but the search often misses such forms. The values aren't compared with those of the two as separate defects, which may cost less.", "Only the nearest neighbours are listed, so longer bonds may be left out.", "Every value leaves out spin–orbit coupling, which in r²SCAN+rVV10 narrows the host's gap by 0.18 eV (56%).", "The host was relaxed with its symmetry kept. On a coarser k-mesh that both codes took, VASP's gap with the supercell's PAW files differs from our DFT code's in HSE06 by −0.056 eV (−9.1%), and in DD-RSH-CAM by −0.037 eV (−9.0%). The conduction-band bottom is set by our DFT code's gap, so depths below it from VASP's cells would change by as much against VASP's own.", "DD-RSH-CAM's share of exact exchange comes from the electronic permittivity in r²SCAN, and wasn't made self-consistent. Fitted to the screening in the random-phase approximation on r²SCAN's bands, its inverse range is 1.17 Å⁻¹.", "Spin–orbit coupling closes the host's gap in r²SCAN, or nearly does, and may invert its bands, so that gap's change may understate how far the edges move.", "The search can still miss a lower structure. In 91 settled defects of a random sample, twelve further random starting structures at each charge that they held lowered the least energy at some Fermi level by over 0.1 eV in 11, in r²SCAN's first supercell. The median of those falls was 0.4 eV (17% of the gap), and the largest 1.9 eV. Counting unstable charges too, 27 of 424 states fell by over 0.1 eV. This record's values include no such further random structures.", "At a charge of +2, +1 and 0, the stage with random starts replaced the search's earlier state, for a gain of under 0.5 eV. That earlier state didn't go on to any larger supercell or hybrid, where it could be the lower. ", "To scale any error here, 0.1 eV is 16% of this crystal's gap in HSE06. The tests and other runs of ours that the methods' notes cite mostly used earlier builds of the programs."], "on r²SCAN+rVV10": ["Aligned by the mean electrostatic potential, HSE06's valence-band top lies 0.22 eV below r²SCAN+rVV10's, and its conduction-band bottom 0.10 eV above r²SCAN+rVV10's, whose gap is 0.29 eV with the supercell's settings. Unless it is said below, a deep level stays put while those edges move, so its depth changes by that edge's shift.", "With r²SCAN+rVV10, VASP also relaxed the states that are stable or nearly so in a larger supercell, of 117 atoms whose images lie 17.2 Å apart, and corrected them likewise. That changed their energies by −0.13 eV at +2, −0.01 eV at +1 and +0.05 eV at 0. In that cell they and the perfect crystal were last relaxed with four k-points in place of one, which by itself changed their energies by up to 0.03 eV, except that a state with a trapped or a widely spread carrier kept one, and takes that change from a state without it. The results include those changes, while the structures are the first cell's. Any other charge takes the change of the nearest one that was repeated. Counting from the valence-band top, the first cell alone gave (+1/0) at 0.07 eV.", "At a charge of +1, with one unpaired electron and 57% of the atoms' spin on one Ni, it has 6 Te at 2.53 to 2.70 Å. At a charge of 0, it has 6 Te at 2.52 to 2.74 Å.", "From its element at 0 K, whatever else that would form, it costs 0.73 eV less.", "Where Ni has a partly filled d or f shell, its levels are less sure, since r²SCAN misplaces such a shell. No run was made at a negative charge, since the search stops where PBEsol shows no level of the defect's own for more electrons, so such a state isn't ruled out.", "At a charge of +2, where it isn't stable, the last carriers may be the band's own, which only so small a cell holds near the defect. The level (+1/0) lies inside r²SCAN's own valence band, and would leave the gap if it moved with that edge to HSE06's.", "The chemical potentials rest on energies at 0 K in r²SCAN+rVV10, by our DFT code, of the elements, the host and any competing phases, each relaxed within its symmetry and searched for lower magnetic states in small cells. Those phases were picked from lists of known and predicted crystals by earlier calculations and learned potentials' estimates, so one may have been missed. Unmeasured cells that seem to be only the host with a little of the guest weren't counted."], "on HSE06": ["Our DFT code then relaxed the perfect cell and four of the defect's structures in HSE06, on the same lattice but without dispersion forces. The perfect cell's atoms moved by up to 0.03 Å, which gained 0.23 eV, and the defect's structures were given the same moves beforehand. The valence-band top and the gap of 0.61 eV are HSE06's by our DFT code for the crystal's own cell, whose atoms were relaxed likewise, but on a k-mesh and with its symmetry kept. That hardly changed the gap.", "At each structure's end our DFT code searched for a lower electronic state, with the net spin free. The atoms were held in that search, so it can miss a state that is lower only once they have moved. For the states that count it found none more than 0.03 eV lower.", "With r²SCAN+rVV10, VASP also relaxed the states that are stable or nearly so in a larger supercell, of 117 atoms whose images lie 17.2 Å apart, and corrected them likewise. That changed their energies by −0.13 eV at +2, −0.01 eV at +1 and +0.05 eV at 0. In that cell they and the perfect crystal were last relaxed with four k-points in place of one, which by itself changed their energies by up to 0.03 eV, except that a state with a trapped or a widely spread carrier kept one, and takes that change from a state without it. HSE06 wasn't run in that cell, and its energies at those charges are given the same changes. Any other charge takes the change of the nearest one that was repeated.", "As the Fermi level rises through the gap, the defect's charge goes from +1 to 0. (+1/0) lies 0.51 eV above the valence-band top and 0.11 eV below the conduction-band bottom. No negative state was found to be stable in the gap.", "Counting from the valence-band top, the study from r²SCAN+rVV10's energies, in the same gap, has (+1/0) at 0.14 eV.", "At a charge of +1, with one unpaired electron and 86% of the atoms' spin on one Ni, it has 6 Te at 2.61 to 2.80 Å. At a charge of 0, it has 6 Te at 2.52 to 2.75 Å.", "The defect's own relaxation in HSE06 gained 0.19 eV at +2, 0.14 eV at +1 and 0.02 eV at 0.", "Where Ni has a partly filled d or f shell, its levels are less sure, since its starting structures and spins come from semilocal functionals, and a hybrid too can misplace such a shell. No run was made at a negative charge, since the search stops where PBEsol shows no level of the defect's own for more electrons, so such a state isn't ruled out."], "on DD-RSH-CAM": ["Our DFT code then relaxed the perfect cell and five of the defect's structures in DD-RSH-CAM, on the same lattice but without dispersion forces. The perfect cell's atoms moved by up to 0.01 Å, which gained 0.02 eV, and the defect's structures were given the same moves beforehand. The valence-band top and the gap of 0.41 eV are DD-RSH-CAM's by our DFT code for the crystal's own cell, whose atoms were relaxed likewise, but on a k-mesh and with its symmetry kept. That hardly changed the gap. DD-RSH-CAM's share of exact exchange falls from 100% at short range to 3% at long range, which is the inverse of the crystal's electronic permittivity, and is half way between at 0.4 Å.", "At each structure's end our DFT code searched for a lower electronic state, with the net spin free. The atoms were held in that search, so it can miss a state that is lower only once they have moved. At a charge of 0 the state that counts is that search's, with opposed moments and no net spin, and lies 0.92 eV below the state with no net spin from which the search began, which is part of its gain on relaxing.", "At a charge of 0 the defect was also relaxed from the structure and spin that it has in HSE06, which gave no clearly lower state that it holds tightly.", "With r²SCAN+rVV10, VASP also relaxed the states that are stable or nearly so in a larger supercell, of 117 atoms whose images lie 17.2 Å apart, and corrected them likewise. That changed their energies by −0.13 eV at +2, −0.01 eV at +1 and +0.05 eV at 0. In that cell they and the perfect crystal were last relaxed with four k-points in place of one, which by itself changed their energies by up to 0.03 eV, except that a state with a trapped or a widely spread carrier kept one, and takes that change from a state without it. DD-RSH-CAM wasn't run in that cell, and its energies at those charges are given the same changes. Any other charge takes the change of the nearest one that was repeated.", "As the Fermi level rises through the gap, the defect's charge seems to go from +2 to +1, then 0. (+2/+1) isn't settled: at a charge of +1, a further electron may well be held like the one before it, but this method can't show by how much. (+1/0) isn't settled: at a charge of +1, a further electron may well be held like the one before it, but this method can't show by how much. It isn't known whether the defect can turn negative.", "Counting from the valence-band top, the study from r²SCAN+rVV10's energies, in HSE06's gap of 0.6 eV, has (+1/0) at 0.14 eV. That puts (+1/0) 0.47 eV below HSE06's conduction-band bottom.", "At a charge of +2, with two unpaired electrons and 89% of the atoms' spin on one Ni, it has 6 Te at 2.70 to 3.20 Å.", "The defect's own relaxation in DD-RSH-CAM gained 0.69 eV at +2, 0.33 eV at +1 and 1.07 eV at 0.", "Where Ni has a partly filled d or f shell, its levels are less sure, since its starting structures and spins come from semilocal functionals, and a hybrid too can misplace such a shell.", "These further numbers aren't settled. By DD-RSH-CAM's own states, at +2, +1 and 0, (+2/+1) lies 0.21 eV inside the conduction band, and (+1/0) lies 0.36 eV inside the conduction band. The energy of so spread an electron depends on the cell. At its one k-point, the perfect crystal's lowest empty level lies 0.44 eV above the conduction-band bottom, and the electron gains up to 0.05 eV by exchange with itself."]}, "run_times": ["HSE06 single point, with a search for lower states, in our DFT code (54 atoms): 599 s on 8 vCPUs (AMD EPYC).", "HSE06 relaxation, with a search for lower states, in our DFT code, 6 runs (54 to 55 atoms): 699 to 6,822 s each on 8 vCPUs (AMD EPYC, Intel Xeon).", "HSE06 band edges of the host in our DFT code, 2 runs (3 atoms): 27 to 56 s each on 16 vCPUs (Intel Xeon).", "HSE06 relaxation of the host's own cell in our DFT code (3 atoms): 12 s on 8 vCPUs (AMD EPYC).", "DD-RSH-CAM single point, with a search for lower states, in our DFT code (54 atoms): 787 s on 8 vCPUs (Intel Xeon).", "DD-RSH-CAM relaxation, with a search for lower states, in our DFT code, 7 runs (54 to 55 atoms): 336 to 15,147 s each on 8 vCPUs (AMD EPYC, Intel Xeon).", "DD-RSH-CAM band edges of the host in our DFT code, 2 runs (3 atoms): 38 to 69 s each on 16 vCPUs (Intel Xeon).", "DD-RSH-CAM relaxation of the host's own cell in our DFT code (3 atoms): 31 s on 8 vCPUs (Intel Xeon).", "HSE06 single point of a reference in our DFT code (1 atoms): 94 s on 8 vCPUs (AMD EPYC).", "r²SCAN+rVV10 single point, with a search for lower states, in our DFT code, 3 runs (54 to 55 atoms): 88 to 351 s each on 8 vCPUs (AMD EPYC, Intel Xeon).", "r²SCAN+rVV10 single point of a reference in our DFT code (1 atoms): 5 s on 8 vCPUs (AMD EPYC)."]}